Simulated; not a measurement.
{"molecule": "ZnEt(SMe)", "what": "The cross section and rate for the ionisation of ethyl(methanethiolato)zinc by electrons, with its polarisability, in the gas", "formula": "C3H8SZn", "ligands": {"Et": "ethyl", "SMe": "methanethiolato"}, "about": "Each species is calculated as one molecule in vacuum, in its lowest form found. Molecules are chosen to fill series, and some have never been made.", "series": ["The ions of Zn(SMe)X, in the gas", "The ions of ZnEtX, in the gas", "The ions of ZnEt₂₋ₙ(SMe)ₙ, in the gas"], "method": {"structure": "The lowest form found of the neutral, a singlet, from starts that the learned potential OrbMol-v2 proposed. It was relaxed in ωB97X-D3(BJ), in PySCF.", "cross_section": "The binary-encounter-Bethe (BEB) model of Kim and Rudd (Phys. Rev. A 50, 3954), a formula with no fitted constant, on the binding and kinetic energies of Hartree–Fock orbitals from PySCF 2.15.1. Those are in def2-TZVP. The level with the largest share (96%) of the orbital that ωB97X-D3(BJ)'s ion lacks is moved to ωB97M-V's vertical ionisation energy, as is any that lies above that, and the others keep Hartree–Fock's energies, which are often too deep. The rates depend strongly on those levels, so they're rougher than the peak. It's the total over all the ions that a collision gives, but leaves out excitation followed by autoionisation. Orbitals of like energies are listed together. Atoms beyond Ne have that basis uncontracted, and SBKJC core potentials, after Huo and Kim (Chem. Phys. Lett. 319, 576). Ionisation from those cores is left out.", "on_G₀W₀'s_levels": "The same sum, on ωB97X-D3(BJ)'s orbitals in that basis, with their binding energies from PySCF's G₀W₀ (density-fitted, by analytic continuation), and with no level moved. Each estimates a band of the photoelectron spectrum, without spin–orbit coupling, though beyond about 20 eV a real band often breaks up into satellites. Levels that DFT puts deeper than 40 eV only keep DFT's energies, and are marked so. A level's make-up is Löwdin's, in the free atoms' orbitals.", "dipole_and_polarisability": "ωB97M-V without its VV10 term, in PySCF, with all electrons in x2c-TZVPPall and diffuse functions. The polarisability is the electronic part alone, from the dipole in small static fields."}, "checks_against_measurements": ["On 13 measured peak cross sections of main-group molecules (etchants, CO2 and halides of Si, Ga, Ge and Sn), BEB on Hartree–Fock's levels is off by a mean of 1.54 Å² (20.6%), and it misses the limits that were set beforehand (20% in values, 50% in their differences, and 85% of those with the right sign). Its mean signed error is -9.8%, and its largest is 3.71 Å². Its differences between related molecules are 38% off, and 10 of the 11 that are clearly not zero have the right sign. On those 13, BEB on G₀W₀'s levels is off by 22.7%, and misses the limits too. On 7 more (alcohols, oxides of nitrogen and C2H2), which are too few to judge, the two are off by 12.5% and 20.6%, or 16.1% and 19.5% with a rough value for SiMe4.", "The rates, and the cross sections away from the peak, aren't checked.", "On 240 measured photoelectron bands up to 20 eV, of 50 small closed-shell molecules with no metal (matched in order), G₀W₀ is off by a mean of 0.24 eV (1.6%) and at most 1.0 eV, which passes the limit of 3% that was set beforehand. On 58 measured first bands of closed shells, many with heavy atoms, G₀W₀ is off by a mean of 0.15 eV (1.3%) and at most 0.5 eV, which passes the limit of 3% that was set beforehand. Radicals' aren't checked.", "On 16 measured polarisabilities (of hydrides, halides, three metallocenes and OsO4), ωB97M-V is off by a mean of 0.31 Å³ (3.6%), which passes the limit of 6% that was set beforehand, as do its trends. It had no case like this one, so this counts as unchecked."], "vertical_ionisation_energy_eV": {"ωB97M-V": 8.64, "PBE0-D3(BJ)": 8.54, "r²SCAN-D4": 8.46, "B2GP-PLYP-D3(BJ)": 8.59, "CCSD(T)": 8.7}, "Hartree–Fock_orbitals_[binding_eV,kinetic_eV,electrons]": [[9.1, 21.5, 2, "moved to the ionisation energy"], [9.7, 27.4, 2], [11.1, 27.6, 2], [13.1, 28.5, 4], [13.7, 33.3, 2], [15.4, 27.2, 2], [15.9, 25.8, 6], [20.8, 210.9, 2], [21.8, 295.8, 8], [22.3, 46.7, 2], [23.1, 96.6, 2], [27.3, 34.6, 2], [27.5, 27.5, 2], [106.3, 151.2, 6], [158.6, 79.2, 2], [305.5, 436.0, 6]], "BEB_cross_section_Å²": {"10 eV": 0.372, "12 eV": 1.26, "15 eV": 2.96, "20 eV": 6.32, "30 eV": 10.9, "50 eV": 14.6, "70 eV": 15.2, "100 eV": 14.7, "200 eV": 11.7, "500 eV": 7.03, "1000 eV": 4.35}, "its_peak": {"eV": 70, "Å²": 15.2}, "BEB_rate_coefficient_for_Maxwellian_electrons_m³_per_s": {"kT = 2 eV": {"value": 6.3e-16, "with_the_methods'_highest_and_lowest_ionisation_energies": [6.1e-16, 6.7e-16]}, "kT = 3 eV": {"value": 4.3e-15, "with_the_methods'_highest_and_lowest_ionisation_energies": [4.2e-15, 4.4e-15]}, "kT = 5 eV": {"value": 2.4e-14, "with_the_methods'_highest_and_lowest_ionisation_energies": [2.4e-14, 2.5e-14]}, "kT = 10 eV": {"value": 1.1e-13, "with_the_methods'_highest_and_lowest_ionisation_energies": [1.1e-13, 1.2e-13]}}, "on_G₀W₀'s_levels": {"G₀W₀_levels_[binding_eV,kinetic_eV,electrons,make-up]": [[8.8, 24.1, 2, "91% S 3p"], [9.4, 28.2, 2, "46% S 3p, 40% C 2p"], [10.8, 31.2, 2, "31% S 3p, 29% C 2p"], [12.4, 32.9, 2, "50% C 2p, 45% H 1s"], [12.5, 32.9, 2, "40% S 3p, 35% C 2p"], [12.9, 37.5, 2, "74% C 2p"], [14.5, 35.3, 2, "63% C 2p, 28% H 1s"], [14.8, 26.6, 2, "58% C 2p, 34% H 1s"], [14.9, 34.8, 4, "58% C 2p, 30% H 1s"], [16.9, 275.7, 6, "90% Zn 3d"], [17.0, 303.1, 4, "100% Zn 3d"], [19.9, 34.9, 2, "36% C 2s, 33% H 1s"], [20.1, 39.0, 2, "33% S 3s, 20% H 1s"], [23.8, 25.4, 2, "36% C 2s, 32% S 3s"], [23.9, 35.7, 2, "61% C 2s, 30% H 1s"], [90.6, 150.6, 6, "100% Zn 3p", "DFT's"], [137.9, 78.8, 2, "99% Zn 3s", "DFT's"], [279.6, 435.6, 6, "99% C 1s", "DFT's"]], "BEB_cross_section_Å²": {"10 eV": 0.363, "12 eV": 1.26, "15 eV": 3.15, "20 eV": 6.81, "30 eV": 11.9, "50 eV": 15.8, "70 eV": 16.6, "100 eV": 16.0, "200 eV": 12.8, "500 eV": 7.78, "1000 eV": 4.83}, "its_peak": {"eV": 71, "Å²": 16.6}, "BEB_rate_coefficient_for_Maxwellian_electrons_m³_per_s": {"kT = 2 eV": 6.4e-16, "kT = 3 eV": 4.5e-15, "kT = 5 eV": 2.6e-14, "kT = 10 eV": 1.2e-13}, "agreement": "Its first level, at 8.80 eV, is 2% above ωB97M-V's vertical ionisation energy. Its peak is 9% above that on Hartree–Fock's levels, and its rate at kT = 3 eV is 6% above theirs."}, "in_ωB97M-V": {"dipole_moment_D": 1.79, "mean_polarisability_Å³": 13.1}, "atoms_in_ωB97X-D3(BJ)_Å": "Zn 0.000 0.000 0.000; C 1.801 -2.209 -0.757; C 1.619 -1.056 0.243; H 1.847 -1.847 -1.798; H 2.732 -2.771 -0.570; H 0.972 -2.933 -0.706; H 2.483 -0.370 0.194; H 1.613 -1.447 1.276; C -1.251 2.418 -1.462; S -1.807 1.165 -0.260; H -0.439 3.039 -1.061; H -0.932 1.964 -2.410; H -2.109 3.072 -1.669", "run_times": ["ωB97X-D3(BJ) relaxations of a neutral species, with its vibrations, and its single points in four functionals and with spin–orbit coupling, and its ions at that structure, its Hartree–Fock orbitals and its dipole in small fields, in PySCF (13 atoms): 629 s on 4 vCPUs (AMD EPYC).", "ωB97X-D3(BJ) single points of a neutral and its cation, with the neutral's Hartree–Fock orbitals and G0W0 levels, in PySCF (13 atoms): 58 s on 4 vCPUs (AMD EPYC)."]}